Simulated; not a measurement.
{"formula": "Mg2Pd6Te", "space_group": "P-62m", "property": "orbital make-up of the electronic states", "method": {"name": "r²SCAN, with Löwdin's projections of the states", "program": "our DFT code", "known_error": "In our tests on 61 crystals, our DFT code and VASP agreed within 0.05 eV on a centre and 1 point on a share nine times in ten, but another choice of orbitals often changes a share by 10 to 60% of itself, and typically moves a centre by 0.1 eV, or by 0.3 for an early metal's d and 0.7 for a metal's p."}, "notes": ["Our DFT code projects the states on free atoms' orbitals, made orthogonal by Löwdin's method, and our own script averages over energy, so counts and shares are approximate.", "A shell's centre is the mean energy of the middle 80% of its filled states, over all its element's atoms, and its marks are the means around their 10% and 90% points. Its count includes its share of the bonds, so a formally empty shell has one too.", "Energies are from the Fermi level, and states are counted down to −12 eV, or −17 for Te 5s and Te 5p. A shell may have gaps between its marks, so its centre is a mean and needn't be a level. Weight in a distant band can pull a mark far out, and the centre too.", "Densities of states are of both spins, and are converged to about 5%, except beside narrow peaks and in dips. Those at the Fermi level are averaged over about 0.1 eV, so beside a steep edge they take in its tail.", "The rest of the states lies in shells that aren't named, such as most elements' outer s, or in no orbital, as between the atoms. Most metals' empty p shells aren't projected on, so their neighbours' counts and shares take in part of that weight.", "These states are calculated without spin–orbit coupling, which would split Te 5p."], "structure": {"cell": {"a": 7.458, "c": 3.036}, "sites": [["Mg", "2c", "1/3", "2/3", 0], ["Pd", "3f", 0.3008, 0, 0], ["Pd", "3g", 0.6245, 0, 0.5], ["Te", "1b", 0, 0, 0.5]], "relaxed_in": "r²SCAN", "starting_structure": "a calculated one from the Alexandria database"}, "values": {"filled_shells": {"Pd 4d": {"electrons_per_atom": 9.5, "centre_eV": -2.61, "lower_mark_eV": -4.3, "upper_mark_eV": -1.1}, "Te 5s": {"electrons_per_atom": 1.7, "centre_eV": -12.43, "lower_mark_eV": -14.4, "upper_mark_eV": -3.0}, "Te 5p": {"electrons_per_atom": 4.0, "centre_eV": -5.16, "lower_mark_eV": -7.3, "upper_mark_eV": -0.9}}, "states_at_the_fermi_level_per_eV_per_atom": 0.27, "mean_states_per_eV_per_atom_in_ranges_from_the_fermi_level": {"−1.5 to 0 eV": 1.04, "−0.3 to 0 eV": 0.39, "0 to 0.3 eV": 0.23, "0 to 1.5 eV": 0.28}, "shares_at_the_fermi_level_percent": {"Pd 4d": 52, "Te 5p": 14, "Te 5s": 2, "the rest": 32}, "states_at_the_fermi_level_per_eV_per_atom_of_its_element": {"Pd 4d": 0.21, "Te 5s": 0.058, "Te 5p": 0.33}}, "ground_state": {"method": "r²SCAN", "program": "our DFT code", "energy_above_hull_meV_per_atom": 102, "magnetic_order": "none"}, "notes_on_the_results": {"notes": ["Within 1.5 eV of the Fermi level the density of states, per eV and atom and averaged over about 0.1 eV, is highest (2.25) at the lower end of that range. Within 1.5 eV of the Fermi level it is lowest (0.20) at +1.40 eV."]}, "run_times": {"this_property": ["Our DFT code, r²SCAN single point with density of states (9 atoms, 432 k-points, 2,200-point k-mesh for the density of states): 32 s on 16 vCPUs (Intel Xeon)."]}}